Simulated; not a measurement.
{"formula": "CaGa2SiO6", "space_group": "C2/c", "property": "refractive index and optical absorption", "method": {"name": "r²SCAN by independent particles, moved to HSE06's gap, without excitons, local fields, phonons or spin–orbit coupling", "program": "dft", "known_error": "In our tests on 54 crystals with direct gaps over 1.2 eV, it missed the refractive index measured below the gap by 3% on average, while Abbe numbers were about a quarter too high, and absorption near the edge was often only half the measured."}, "notes": ["The remaining notes are on the crystal's structure and ground state.", "The gap in r²SCAN is typically 20 to 30% too narrow, by our tests."], "values": {"refractive_index_at_long_wavelengths": 1.7, "electronic_permittivity": 2.88, "refractive_index_at_589_nm": 1.71, "refractive_index_at_589_nm_by_polarisation": {"perpendicular to the bc plane": 1.69, "along b": 1.7, "along c": 1.76}, "birefringence_at_long_wavelengths": 0.064, "birefringence_at_589_nm": 0.067, "abbe_number": 53, "onset_of_direct_absorption_at_1_per_μm_eV": 5.24, "onset_above_band_gap_eV": 0.28, "onset_of_direct_absorption_at_10_per_μm_eV": 6.34, "direct_absorption_at_589_nm_per_μm": 0, "efficiency_of_an_ideal_solar_cell_0.5_μm_thick_by_direct_absorption_percent": 0.0}, "structure": {"cell": {"a": 10.602, "b": 8.864, "c": 6.085, "beta": 117.8}, "sites": [["Ca", "4e", 0, 0.1877, 0.25], ["Ga", "8f", 0.1972, 0.4415, 0.1683], ["Si", "4e", 0, 0.8196, 0.25], ["O", "8f", 0.0968, 0.2723, 0.0009], ["O", "8f", 0.1048, 0.077, 0.6838], ["O", "8f", 0.1604, 0.4145, 0.4331]], "relaxed_in": "r²SCAN", "starting_structure": "a calculated one from the Alexandria database"}, "ground_state": {"method": "r²SCAN", "program": "dft", "energy_above_hull_meV_per_atom": 73, "magnetic_order": "none"}, "notes_on_the_results": {"notes": ["Every transition is moved up by 1.18 eV, which makes the least direct gap 5.13 eV, as in HSE06. The band gap in HSE06 is 4.95 eV, and without phonons nothing is absorbed between the two.", "The transition across r²SCAN's least direct gap, at Γ, is allowed: its Kane energy 2|p|²/m is 1.15 eV, as a mean over polarisations.", "Some polarisation reaches 1 per μm at 5.14 eV, and at 5.83 eV all of them do, a spread of 0.68 eV. The first polarisation lies at 40° from a and the last at 6° from c, 85° apart.", "Up to 12 eV, the mean ε₂, smoothed, has a peak of 3.4 at 10.6 eV.", "The onsets share the error of HSE06's gap. In our tests on crystals other than halides to which it gave 4 to 6 eV, HSE06 missed 14 measured band gaps by 0.4 eV on average, nearly always too narrow, and 28 edges of absorption by as much, either way."]}, "run_times": {"this_property": ["HSE06 single point with band energies (20 atoms, 3×3×3 k-mesh, bands at 5 k-points): 24 s on 16 vCPUs (AMD EPYC).", "r²SCAN single point with independent-particle optics, 2 runs (20 atoms, 75 k-points): 26 s (1 k-point for the optics, 44 empty bands) and 7.3 min (67 empty bands) on 4 vCPUs (AMD EPYC).", "Together these used 37 vCPU-minutes."]}}